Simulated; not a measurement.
{"formula": "C10H10N2O8S2Zn", "space_group": "P-1", "property": "band gap", "method": {"name": "HSE06, without phonons or spin–orbit coupling, but for the values that name the coupling", "program": "dft", "known_error": "In our tests on 150 semiconductors to which it gave 1 to 4 eV, HSE06 missed the measured gap by 0.3 eV on average, and was up to about 1 eV too narrow in ionic ones."}, "notes": ["Coordinates of k are in the reciprocal axes of the conventional cell."], "values": {"band_gap_eV": 3.91, "gap_type": "direct", "valence_top_at": "zone-boundary point k = (0.5, −0.5, 0)", "conduction_bottom_at": "zone-boundary point k = (0.5, −0.5, 0)", "least_direct_gap_eV": 3.91, "band_gap_with_spin_orbit_eV": 3.91}, "structure": {"cell": {"a": 8.343, "b": 8.726, "c": 10.064, "alpha": 77.25, "beta": 67.26, "gamma": 87.24}, "sites": [["N", "2i", 0.0019, 0.2057, 0.1809], ["N", "2i", 0.2693, 0.4369, 0.2064], ["H", "2i", 0.0471, 0.6809, 0.8219], ["H", "2i", 0.0505, 0.1336, 0.5789], ["H", "2i", 0.1214, 0.6859, 0.4274], ["H", "2i", 0.1445, 0.8595, 0.5952], ["H", "2i", 0.1411, 0.2606, 0.9561], ["H", "2i", 0.2124, 0.4116, 0.4291], ["H", "2i", 0.2531, 0.752, 0.958], ["H", "2i", 0.2554, 0.9913, 0.9515], ["H", "2i", 0.3157, 0.3227, 0.208], ["H", "2i", 0.3366, 0.4753, 0.9801], ["Zn", "2i", 0.4831, 0.2405, 0.5397], ["C", "2i", -0.003, 0.0504, 0.6836], ["C", "2i", 0.0523, 0.899, 0.6897], ["C", "2i", 0.1088, 0.1678, 0.0547], ["C", "2i", 0.1155, 0.9052, 0.188], ["C", "2i", 0.1606, 0.6438, 0.3267], ["C", "2i", 0.1687, 0.018, 0.0551], ["C", "2i", 0.1722, 0.7424, 0.1931], ["C", "2i", 0.211, 0.4912, 0.3305], ["C", "2i", 0.2377, 0.6819, 0.0656], ["C", "2i", 0.2852, 0.5278, 0.0757], ["O", "2i", 0.1211, 0.5033, 0.8223], ["O", "2i", 0.2757, 0.3359, 0.6584], ["O", "2i", 0.3105, 0.6195, 0.5719], ["O", "2i", 0.3559, 0.9059, 0.7371], ["O", "2i", 0.3654, 0.1608, 0.4335], ["O", "2i", 0.3973, 0.1502, 0.1879], ["O", "2i", 0.3959, 0.9099, 0.3612], ["O", "2i", 0.4356, 0.4868, 0.7467], ["S", "2i", 0.2885, 0.4873, 0.703], ["S", "2i", 0.456, 0.0806, 0.3072]], "relaxed_in": "r²SCAN+rVV10", "starting_structure": "a measured one from the Crystallography Open Database"}, "ground_state": {"method": "r²SCAN+rVV10", "program": "dft", "energy_above_hull_meV_per_atom": 193, "band_gap_eV": 2.78, "magnetic_order": "none"}, "notes_on_the_results": {"notes": ["The conduction bands are as low at a point near k = (0.51, −0.44, 0.17), to within 0.01 eV.", "Spin–orbit coupling doesn't change the gap in r²SCAN on this structure, and so is taken not to change HSE06's."]}, "run_times": {"this_property": ["HSE06 single point with band energies (66 atoms, 18 k-points, bands at 8 k-points): 31 s on 32 vCPUs (AMD EPYC).", "r²SCAN single point, 2 runs (66 atoms): 12 s (18 k-points) and 29 s (72 k-points) on 16 vCPUs (AMD EPYC).", "r²SCAN single point with band energies, 3 runs (66 atoms, 18 k-points): from 19 s (bands at 30 k-points) to 31 s (bands at 70 k-points) on 16 vCPUs (AMD EPYC), summing to 71 s.", "r²SCAN+SOC single point with band energies (66 atoms, 18 k-points, with a search for the band edges over many further k-points): 34 s on 16 vCPUs (AMD EPYC).", "Together these used 55 vCPU-minutes.", "Of these, the runs added for a study of the band edges with spin–orbit coupling (methods run: r²SCAN, r²SCAN+SOC) used 39 vCPU-minutes.", "A calculation may also rest on runs that weren't added for it."]}}